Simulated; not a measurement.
{"formula": "Sr2Si2Se5", "space_group": "P2_1/c", "property": "doping limits", "method": {"name": "r²SCAN+rVV10 supercells of the charged native defects, at one k-point, corrected for their size, and set against HSE06's band edges", "program": "VASP 6.6.1, with our DFT code for the band edges and the permittivity, and pydefect 0.10.1 for the correction", "known_error": "Where two crystals' limits differed by 0.75 eV or more, the one with the lower value had reached the higher measured carrier density in 26 of 26 p-type pairs, mostly against three oxides, and 36 of 47 n-type ones, and in wide gaps the limits can be too hopeful by 0.7 eV or more."}, "notes": ["A limit is the Fermi level at which the first of these native defects costs nothing, and says nothing of whether a dopant dissolves or is shallow.", "The remaining notes are on the crystal's structure and ground state.", "The gap in r²SCAN+rVV10 is typically 20 to 30% too narrow, by our tests."], "structure": {"cell": {"a": 8.367, "b": 12.18, "c": 12.033, "beta": 130.97}, "sites": [["Sr", "4e", 0.0165, 0.1614, 0.4681], ["Sr", "4e", 0.4546, 0.6987, 0.521], ["Si", "4e", 0.161, 0.0507, 0.1583], ["Si", "4e", 0.49, 0.0174, 0.6911], ["Se", "4e", 0.0735, 0.2001, 0.2193], ["Se", "4e", 0.0937, 0.0845, 0.9386], ["Se", "4e", 0.2602, 0.5557, 0.9646], ["Se", "4e", 0.3311, 0.5086, 0.2872], ["Se", "4e", 0.4732, 0.7055, 0.7935]], "relaxed_in": "r²SCAN+rVV10", "starting_structure": "a guess, made by putting other elements into another crystal's structure, and relaxing or resizing it with learned potentials"}, "values": {"host_band_gap_eV": 2.85, "p_type_limit_above_valence_band_eV": 0.44, "n_type_limit_below_conduction_band_eV": 0.88, "growth_for_these_limits": "the best for each doping"}, "ground_state": {"method": "r²SCAN+rVV10", "program": "our DFT code", "energy_above_hull_meV_per_atom": 0, "magnetic_order": "none"}, "notes_on_the_results": {"notes": ["The limits are from vacancies of Sr, Si and Se; the vacancy of a whole Si₄Se₁₀ group; interstitial Sr, Si and Se; the antisites Sr on Si, Sr on Se, Si on Sr, Si on Se, Se on Sr and Se on Si. Of the sites of Se, only three were calculated. Net charges are in brackets, with any spin. The elements' usual charges are no guide here, so each is taken with its electrons paired at growing charges of both signs, up to one that is too great for it, and beyond 4 only as far as its ions' full charges lead. One that involves only Sr keeps its usual charge, though. Unpaired electrons are tried where one of those states has a level for them. A listed state needn't be the defect's stable one anywhere in the gap, and at a high charge may include carriers that the host traps beside it. A defect that rebuilds its bonds in a way that wasn't calculated may cost less, which would make a limit too hopeful. No group was calculated as an interstitial. The supercell has 72 atoms, and its images lie 12.0 Å apart. There, at one mean-value k-point, away from Γ, VASP relaxed 242 defect structures with PBEsol, and then, with r²SCAN+rVV10, each defect's best at each charge that it held. A relaxation stops, often at its first step in the second functional, once it is predicted to gain under 4 meV more in the first or 8 meV in the second, and that gain is counted. One that runs out of steps may have up to 50 meV left. The size correction (after Kumagai and Oba) uses a static permittivity of 10.3 to 12.6 by axis.", "Aligned by the mean electrostatic potential, HSE06's valence-band top lies 0.31 eV below r²SCAN+rVV10's, and its conduction-band bottom 0.19 eV above r²SCAN+rVV10's, whose gap is 2.35 eV with the supercell's settings. The chemical potentials are bounded by the crystal's competing phases, calculated in our DFT code with r²SCAN+rVV10 at 0 K. Any lower form of its own formula is ignored.", "p-type limit: 0.44 eV, counted from the valence-band top into the gap. With the Fermi level there, the Se vacancy (2+) costs nothing. This is in the growth that favours p-type doping most, with chemical potentials, counted from the elements at 0 K, of −4.25 eV for Sr, −0.21 eV for Si and −0.65 eV for Se, in equilibrium with solid SiSe₂ (structure by analogy) and solid Sr₂SiSe₄ from our own calculations. The limit depends on how stable solid SiSe₂ and solid Sr₂SiSe₄ really are, for which only a predicted structure was used.", "In that growth, with the Fermi level at the valence-band top, the formation energies, in the order in which the donors would pin it, are −0.88 eV for the Se vacancy (2+), −1.21 eV for the Se vacancy (4+), −0.98 eV for interstitial Si (4+), 0.19 eV for interstitial Si (3+, spin 1/2), 0.34 eV for Si on Se (4+), 0.40 eV for Sr on Se (4+), 0.32 eV for Si on Se (3+, spin 1/2), 0.58 eV for Si on Sr (4+), 0.30 eV for interstitial Si (2+), 0.34 eV for Si on Se (2+), 0.74 eV for the Si vacancy (4+), 1.16 eV for Si on Se (5+, spin 1/2), 1.41 eV for Si on Sr (5+, spin 1/2), 1.71 eV for Si on Se (6+), 1.14 eV for Se on Si (4+), 0.67 eV for Si on Sr (2+), 0.69 eV for the Si vacancy (2+), 1.72 eV for Se on Sr (4+), 1.74 eV for interstitial Se (4+), 1.33 eV for Sr on Se (3+, spin 1/2), 1.39 eV for interstitial Se (3+, spin 1/2), 1.30 eV for interstitial Se (2+), 1.50 eV for interstitial Sr (2+), 1.62 eV for Sr on Se (2+), 1.64 eV for Se on Si (2+), 1.88 eV for Se on Sr (2+), 1.01 eV for the Se vacancy (+, spin 1/2), 2.06 eV for Sr on Si (2+), 1.20 eV for Si on Sr (+, spin 1/2), 5.62 eV for Sr on Si (4+), 1.45 eV for the Si vacancy (+, spin 1/2), 1.56 eV for interstitial Se (+, spin 1/2), 2.10 eV for Se on Sr (+, spin 1/2), 10.95 eV for the Si₄Se₁₀ vacancy (5+, spin 1/2), 2.39 eV for Se on Si (+, spin 1/2), 12.26 eV for the Si₄Se₁₀ vacancy (4+), 3.12 eV for Sr on Se (+, spin 1/2) and 3.44 eV for interstitial Sr (+, spin 1/2). Where a defect costs more at a greater charge, by these energies it never takes that charge with the Fermi level in the gap. For the Si₄Se₁₀ vacancy (2+), a lower form of Sr on Si (4+), a lower form of Si on Se (6+) and a lower form of Se on Sr (4+) there is only a rough estimate from PBEsol, by which each would pin the Fermi level later. Around the Se vacancy (2+), one Si atom nearby moves 1.1 Å away from the site, and then has 3 Se at 2.22 to 2.41 Å and 1 Si at 2.32 Å.", "n-type limit: 0.88 eV, counted from the conduction-band bottom into the gap. With the Fermi level there, the Sr vacancy (2−) costs nothing. This is in the growth that favours n-type doping most, with chemical potentials, counted from the elements at 0 K, of −3.94 eV for Sr, 0.00 eV for Si and −0.86 eV for Se, in equilibrium with elemental Si and solid Sr₂SiSe₄ from our own calculations. The limit depends on how stable solid Sr₂SiSe₄ really is, for which only a predicted structure was used.", "In that growth, with the Fermi level at the conduction-band bottom, the formation energies, in the order in which the acceptors would pin it, are −1.77 eV for the Sr vacancy (2−), −1.63 eV for the Si vacancy (4−), −1.02 eV for the Si vacancy (3−, spin 1/2), −0.58 eV for the Si vacancy (2−), −0.75 eV for Se on Sr (4−), −0.02 eV for Se on Sr (3−, spin 1/2), 0.01 eV for Se on Si (4−), 0.17 eV for Se on Si (3−, spin 1/2), 0.13 eV for Si on Se (2−), 0.34 eV for the Se vacancy (2−), 0.47 eV for Se on Si (2−), 0.51 eV for Se on Sr (2−), 2.35 eV for Se on Si (6−), 0.88 eV for interstitial Se (2−), 0.88 eV for Sr on Si (2−), 2.01 eV for Sr on Si (4−), 1.78 eV for Sr on Si (3−, spin 1/2), 0.60 eV for the Sr vacancy (−, spin 1/2), 1.23 eV for interstitial Si (2−), 1.44 eV for Si on Sr (2−), 0.77 eV for Si on Se (−, spin 1/2), 0.82 eV for the Se vacancy (−, spin 1/2), 0.98 eV for the Si vacancy (−, spin 1/2), 1.19 eV for Si on Sr (−, spin 1/2), 1.64 eV for Sr on Si (−, spin 1/2), 1.66 eV for Se on Sr (−, spin 1/2), 1.68 eV for Se on Si (−, spin 1/2), 3.62 eV for Sr on Se (2−), 2.12 eV for interstitial Si (−, spin 1/2) and 2.14 eV for interstitial Se (−, spin 1/2). Where a defect costs more at a greater charge, by these energies it never takes that charge with the Fermi level in the gap. For the Si₄Se₁₀ vacancy (2−) and the Si₄Se₁₀ vacancy (4−) there is only a rough estimate from PBEsol, by which each would pin the Fermi level later. Around the Sr vacancy (2−), its 9 nearest Se (at first 3.11 to 3.56 Å away) move by up to 0.1 Å outwards and 0.1 Å inwards, and its nearest Si (at first 3.47 Å away) moves about 0.05 Å inwards.", "HSE06 often falls short in a gap this wide. DD-RSH-CAM, a hybrid whose exact exchange follows the crystal's screening in r²SCAN, puts the band edges 3.3 eV apart, by our DFT code and without spin–orbit coupling. With its edges in place of HSE06's, the same defects would give a p-type limit of 0.62 eV and an n-type limit of 1.11 eV. In our tests on four oxides and nitrides, published n-type limits lay within about 0.2 eV of DD-RSH-CAM's, and three p-type ones between the two hybrids'.", "The Si vacancy (3+), the Se vacancy (3+), Sr on Si (+), Sr on Si (3+), Si on Sr (3+), Se on Sr (3+) and Se on Si (3+) are left out, since each doesn't hold that charge here, and takes electrons from the valence band or from distant atoms. The Se vacancy (4−), the Se vacancy (3−), interstitial Si (4−), interstitial Si (3−), interstitial Se (4−), interstitial Se (3−), Sr on Se (4−), Sr on Se (−), Sr on Se (3−), Si on Sr (4−), Si on Sr (3−), Si on Se (4−), Si on Se (3−) and Se on Si (5−) are left out, since each doesn't hold that charge here, and gives electrons to the conduction band or to distant atoms. Whether a defect holds a charge was tested only in PBEsol or r²SCAN, so a state that is left out might be held with the Fermi level between r²SCAN's band edge and HSE06's. A hole or an electron in a wide orbital that is made of a band's own states is taken to move with that band's edge from r²SCAN to HSE06. The formation energies above include that change, which is 0.63 eV for Sr on Si (4+), 0.31 eV for Si on Sr (5+, spin 1/2) and 0.31 eV for the Sr vacancy (−, spin 1/2)."]}, "run_times": {"this_property": ["Our DFT code, r²SCAN single point (36 atoms, 12 k-points): 27 s on 4 vCPUs (AMD EPYC).", "Our DFT code, r²SCAN single point (36 atoms, 54 k-points): 24 s on 16 vCPUs (AMD EPYC).", "Our DFT code, r²SCAN single point with band energies, 4 runs (36 atoms): from 17 s (12 k-points, bands at 15 k-points) to 50 s (12 k-points, bands at 55 k-points) on 16 vCPUs, summing to 2.3 min.", "Our DFT code, HSE06 single point with band energies (36 atoms, 8 k-points, bands at 6 k-points): 12 min on 32 vCPUs (Intel Xeon).", "Our DFT code, r²SCAN DFPT Γ-point phonons, permittivity and Born charges with their ground state (36 atoms, 24 k-points, further k-points of its own for the field's response): 7.5 min on 16 vCPUs (Intel Xeon).", "pydefect, finite-size charge corrections, 310 runs: 1 to 4 s each on 4 vCPUs, summing to 11 min.", "Our DFT code, r²SCAN DFPT permittivity and Born charges with their ground state (36 atoms, 24 k-points, further k-points of its own for the field's response): 3.1 min on 16 vCPUs (Intel Xeon).", "Our DFT code, RPA@r²SCAN dielectric matrix at one q-point with its ground state (36 atoms, 1 k-point, 3,862 empty bands, 100 eV screening cutoff): 6.3 min on 16 vCPUs (Intel Xeon).", "Our DFT code, DD-RSH-CAM single point (36 atoms, 8 k-points): 5.1 min on 32 vCPUs (Intel Xeon).", "Our DFT code, DD-RSH-CAM's screened stand-in single point with band energies (36 atoms, 8 k-points, bands at 6 k-points): 10 min on 32 vCPUs (Intel Xeon).", "Its runs, timed or not, include those on the perfect crystal, and any on an element, but not those behind its hull of competing phases."]}}